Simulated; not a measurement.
{"formula": "K2SrPbO4", "space_group": "P2/m", "property": "refractive index and optical absorption", "method": {"name": "r²SCAN by independent particles, moved to HSE06's gap, without excitons, local fields, phonons or spin–orbit coupling", "program": "dft", "known_error": "In our tests on 54 crystals with direct gaps over 1.2 eV, it missed the refractive index measured below the gap by 3% on average, while Abbe numbers were about a quarter too high, and absorption near the edge was often only half the measured."}, "notes": ["If p, d or f levels of Pb form a band edge, spin–orbit coupling mixes them, which can brighten a weak or forbidden transition, though not one that parity forbids, and can shrink the spread between polarisations.", "The onsets share the error of HSE06's gap. In our tests on 150 semiconductors to which it gave 1 to 4 eV, HSE06 missed the measured gap by 0.3 eV on average, and was up to about 1 eV too narrow in ionic ones.", "The remaining notes are on the crystal's structure and ground state.", "The gap in r²SCAN is typically 20 to 30% too narrow, by our tests."], "structure": {"cell": {"a": 6.146, "b": 3.546, "c": 6.53, "beta": 108.72}, "sites": [["K", "1a", 0, 0, 0], ["K", "1e", 0.5, 0.5, 0], ["Sr", "1f", 0, 0.5, 0.5], ["Pb", "1g", 0.5, 0, 0.5], ["O", "2m", 0.2733, 0, 0.6914], ["O", "2n", 0.2857, 0.5, 0.2995]], "relaxed_in": "r²SCAN", "starting_structure": "a calculated one from the Alexandria database"}, "values": {"refractive_index_at_long_wavelengths": 1.94, "electronic_permittivity": 3.78, "refractive_index_at_589_nm": 2.04, "refractive_index_at_589_nm_by_polarisation": {"at 37° from c": 1.96, "along b": 2.06, "at 19° from a": 2.1}, "birefringence_at_long_wavelengths": 0.122, "birefringence_at_589_nm": 0.144, "abbe_number": null, "onset_of_direct_absorption_at_1_per_μm_eV": 2.66, "onset_above_band_gap_eV": 0.24, "onset_of_direct_absorption_at_10_per_μm_eV": 3.49, "direct_absorption_at_589_nm_per_μm": 0, "efficiency_of_an_ideal_solar_cell_0.5_μm_thick_by_direct_absorption_percent": 9.2}, "ground_state": {"method": "r²SCAN", "program": "dft", "energy_above_hull_meV_per_atom": 12, "magnetic_order": "none"}, "notes_on_the_results": {"notes": ["Every transition is moved up by 1.00 eV, which makes the least direct gap 2.53 eV, as in HSE06. The band gap in HSE06 is 2.41 eV, and without phonons nothing is absorbed between the two.", "The transition across r²SCAN's least direct gap, at Γ, is weak: its Kane energy 2|p|²/m is 0.43 eV, as a mean over polarisations. The first transition at that point whose mean Kane energy is 1 eV or more lies 1.60 eV higher.", "Some polarisation reaches 1 per μm at 2.55 eV, and at 2.81 eV all of them do, a spread of 0.26 eV. The first polarisation lies along b and the last nearly perpendicular to the ab plane, 90° apart.", "Up to 10 eV, the mean ε₂, smoothed by 0.1 eV, has peaks of 2.2 at 4.3 eV, 4.9 at 6.4 eV and 3.2 at 9.0 eV.", "The mean index rises by 0.1307 from 656 to 486 nm, for an Abbe number of 8.0, which doesn't count, since the crystal absorbs at or near those wavelengths.", "Sunlight (AM1.5G) offers 7.3 mA/cm² above the band gap of 2.41 eV, of which a film 500 nm thick on a mirror, with no reflection at its front, absorbs 4.8 by direct transitions. With only the radiative loss of a perfect absorber with that gap, a film's efficiency would be 9.2%."]}, "run_times": {"this_property": ["HSE06 single point (8 atoms, 128 k-points): 11 s on 16 vCPUs (AMD EPYC).", "r²SCAN single point with independent-particle optics (8 atoms, 120 k-points, 60-point k-mesh for the optics, 66 bands, k·p interpolation between the k-points): 29 s on 4 vCPUs (Intel Xeon).", "r²SCAN single point with independent-particle optics (8 atoms, 120 k-points, 1 k-point for the optics, 18 empty bands): 12 s on 4 vCPUs (Intel Xeon).", "Together these used 5.7 vCPU-minutes."]}}